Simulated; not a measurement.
{"formula": "Cu2BeSiSe4", "space_group": "I-42m", "property": "point defect", "of": {"defect": "Cu vacancy"}, "method": {"name": "r²SCAN supercell at one k-point, searched from several starting structures in PBEsol, corrected for its size, and set against HSE06's band edges", "program": "VASP 6.6.1, with our DFT code for the band edges and the permittivity, and pydefect 0.10.1 for the correction"}, "notes": ["Charges from +1 to −1 were calculated, in a supercell of 48 atoms whose images lie 10.1 Å apart. There, at one mean-value k-point, away from Γ, VASP relaxed six defect structures with PBEsol, and then, with r²SCAN, the best at each charge that the defect held. A relaxation stops, often at its first step in the second functional, once it is predicted to gain under 4 meV more in the first or 8 meV in the second, and that gain is counted. One that runs out of steps may have up to 50 meV left. The size correction (after Kumagai and Oba) uses a static permittivity of 9.5 to 10.0 by axis.", "The remaining notes are on the crystal's structure and ground state.", "Another structure of this formula, one from our own calculations in space group I-4, lies 34 meV per atom below the crystal.", "r²SCAN puts Cu's and Ag's filled d levels too high, so such a compound's gap is typically 0.6 to 1.1 eV too narrow, and can close."], "caution": "Some of these results are doubtful; see the notes after them.", "values": {"host_band_gap_eV": 1.7, "stable_charges": [0, -1], "transition_levels": [{"charges": "0/-1", "above_valence_band_eV": 0.08, "below_conduction_band_eV": 1.62, "kind": "shallow acceptor"}], "formation_energy_with_fermi_level_at_valence_band_top_eV": {"0": 0.59, "-1": 0.67}, "formation_energy_with_fermi_level_in_mid_gap_eV": -0.18, "growth_for_these_energies": {"favours_the_defect": "most", "chemical_potentials_from_elements_at_0_K_eV": {"Cu": -0.02}, "in_equilibrium_with": ["the phases into which the crystal would decompose, in its place", "solid Cu₄Si from our own calculations", "solid Cu₃SiSe₄ from OQMD", "solid SiSe₂ (structure by analogy)"]}}, "structure": {"cell": {"a": 5.312, "c": 11.176}, "sites": [["Cu", "4d", 0, 0.5, 0.25], ["Be", "2a", 0, 0, 0], ["Si", "2b", 0, 0, 0.5], ["Se", "8i", 0.247, 0.247, 0.1187]], "relaxed_in": "r²SCAN", "starting_structure": "a calculated one, made by putting other elements into a structure from the Materials Project or the Crystallography Open Database and relaxing it with the learned potential PET-OMat"}, "ground_state": {"method": "r²SCAN", "program": "our DFT code", "energy_above_hull_meV_per_atom": 37, "magnetic_order": "none"}, "notes_on_the_results": {"notes": ["Aligned by the mean electrostatic potential, HSE06's valence-band top lies 0.59 eV below r²SCAN's, and its conduction-band bottom 0.11 eV above r²SCAN's, whose gap is 1.00 eV with the supercell's settings. Unless it is said below, a deep level stays put while those edges move, so its depth changes by that edge's shift.", "The level (0/−1) is shallow: no deeper state of its hole was found by a search that began in PBEsol, and a hydrogen-like model with a calculated band mass of 0.59 free-electron masses binds it by roughly 0.083 eV.", "At a charge of −1, its 4 nearest Se (at first 2.38 Å away) move about 0.1 Å inwards.", "These energies put the crystal 37 meV per atom above its competing phases of other formulas, so it is taken as level with them, which narrows the chemical potentials' range or fixes them.", "With the Fermi level less than 1.03 eV below the conduction-band bottom its energy is below zero, so it would form until it had pushed the Fermi level back."], "on_the_method": {"known_error": "This sort of defect wasn't checked systematically, but donors' levels deeper than 0.1 eV were 0.4 eV from measured ones on average, and anion vacancies' 0.6 eV; formation energies were 0.5 eV off for Schottky and Frenkel pairs, nearly all in halides, and a like calculation of neutral oxygen vacancies was 0.8 eV off."}}, "run_times": {"this_property": ["Our DFT code, r²SCAN single point (8 atoms, 75 k-points): 9 s on 4 vCPUs (AMD EPYC).", "Our DFT code, HSE06 single point with band energies (8 atoms, 5×5×5 k-mesh, bands at 5 k-points): 1.8 min on 16 vCPUs (AMD EPYC).", "Our DFT code, r²SCAN single point with band energies (8 atoms, 147 k-points, bands at 4 k-points): 9 s on 4 vCPUs (AMD EPYC).", "Our DFT code, r²SCAN DFPT Γ-point phonons, permittivity and Born charges with their ground state (8 atoms, 147 k-points, 9×9×9 k-mesh for the density and further k-points of its own for the field's response): 55 s on 16 vCPUs (AMD EPYC).", "pydefect, finite-size charge corrections, 5 runs: 2 to 3 s each on 4 vCPUs (AMD EPYC), summing to 11 s.", "Its runs, timed or not, include those on the perfect crystal, and any on an element, but not those behind its hull of competing phases."]}}